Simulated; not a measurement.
{"formula": "ZnBeS2", "space_group": "P-4m2", "property": "elastic stiffness", "method": {"name": "r²SCAN, from the stresses under strains of about 1% with the atoms relaxed, at 0 K", "program": "dft", "known_error": "In our tests of r²SCAN on semiconductors and insulators without moments, the bulk modulus was typically 6% from the measured one (167 crystals), and the shear modulus 4%, mostly too high (57)."}, "notes": ["The constants are the independent ones, in Voigt's notation, with x along a and y in the plane of a and b.", "The first three moduli are a polycrystal's, as Hill's means of Reuss's and Voigt's bounds, and they give the sound speeds and the Debye temperature. The hydrostatic bulk modulus is a single crystal's, in the limit of zero pressure. The minimum conductivity is Cahill's estimate of what vibrations alone would carry in the same solid fully disordered, at high temperature, and isn't the crystal's.", "An elastically stable crystal can still have unstable vibrations.", "The remaining notes are on the crystal's structure and ground state.", "The gap in r²SCAN is typically 20 to 30% too narrow, by our tests."], "structure": {"cell": {"a": 3.608, "c": 5.189}, "sites": [["Zn", "1a", 0, 0, 0], ["Be", "1c", 0.5, 0.5, 0.5], ["S", "2g", 0, 0.5, 0.2772]], "relaxed_in": "r²SCAN", "starting_structure": "a calculated one from the Open Quantum Materials Database"}, "values": {"bulk_modulus_GPa": 87.4, "shear_modulus_GPa": 48.8, "young_modulus_GPa": 123, "poisson_ratio": 0.26, "elastically_stable": true, "elastic_constants_GPa": {"C11": 161, "C12": 32.9, "C13": 66.1, "C33": 136, "C44": 63.1, "C66": 32.6}, "density_g_per_cm3": 3.4, "hydrostatic_bulk_modulus_GPa": 87.4, "bulk_modulus_bounds_GPa": [87.4, 87.4], "shear_modulus_bounds_GPa": [46.4, 51.2], "universal_anisotropy_index": 0.52, "bulk_over_shear_modulus": 1.79, "young_moduli_along_x_y_z_GPa": [128, 128, 90.6], "linear_compressibilities_along_x_y_z_per_TPa": [3.98, 3.98, 3.49], "longitudinal_sound_speed_km_per_s": 6.69, "transverse_sound_speed_km_per_s": 3.79, "mean_sound_speed_km_per_s": 4.21, "debye_temperature_K": 489, "minimum_lattice_thermal_conductivity_W_per_m_K": 1.2}, "ground_state": {"method": "r²SCAN", "program": "dft", "energy_above_hull_meV_per_atom": 32, "magnetic_order": "none"}, "run_times": {"this_property": ["r²SCAN relaxation in a fixed cell for the elastic constants, 4 runs (4 atoms, 256 k-points): from 10 s (2 steps) to 20 s (4 steps) on 4 vCPUs (Intel Xeon), summing to 58 s."]}}